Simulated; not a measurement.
{"formula": "MgZrN2", "space_group": "Pnma", "property": "Seebeck coefficient against doping and temperature", "of": {"carriers": "holes"}, "method": {"name": "Boltzmann equation at a constant relaxation time, on r²SCAN's bands with spin–orbit coupling", "program": "The DFT code and BoltzTraP2 26.3.1", "known_error": "In our only tests with gaps over 1 eV in r²SCAN, on three oxides and TiCoSb, whose gaps reach 2.2 eV, it fell short of all 14 measured coefficients, typically by a third."}, "notes": ["Each mass is that of one parabolic band with as many holes and the same conductivity or Seebeck coefficient.", "The values without an axis are for grains of all orientations side by side.", "While one sign of carrier conducts, the coefficient depends on how the relaxation time changes with energy, and not on its length. The second set of values has scattering in proportion to the density of states, which in doped crystals missed measurements by more, nearly always falling short, and sometimes had the wrong sign.", "Doping only moves the Fermi level in the static crystal's bands, which is crude at 10²¹ per cm³. Phonon drag and polarons are left out, and whether the crystal can be so doped or so heated isn't calculated.", "The remaining notes are on the crystal's structure and ground state.", "The gap in r²SCAN is typically 20 to 30% too narrow, by our tests."], "caution": "The crystal's structure or ground state is in some doubt; see the notes after the results.", "structure": {"cell": {"a": 6.426, "b": 4.468, "c": 7.4}, "sites": [["Mg", "4c", 0.0786, 0.25, 0.119], ["Zr", "4c", 0.0893, 0.25, 0.6308], ["N", "4c", 0.4172, 0.25, 0.6302], ["N", "4c", 0.4194, 0.25, 0.1154]], "relaxed_in": "r²SCAN", "starting_structure": "a calculated one from the Materials Project"}, "values": {"net_doping_per_cm3": [1e+18, 1e+19, 1e+20, 1e+21], "seebeck_coefficient_microvolt_per_K": {"300 K": [450, 257, 96, 30], "600 K": [546, 349, 167, 64], "900 K": [608, 410, 223, 98]}, "seebeck_coefficient_with_scattering_by_density_of_states_microvolt_per_K": {"300 K": [402, 211, 62, -1], "600 K": [490, 294, 116, 2], "900 K": [542, 345, 157, 14]}, "seebeck_coefficient_by_axis_microvolt_per_K": {"a": {"300 K": [447, 254, 93, 11], "600 K": [538, 341, 158, 35], "900 K": [592, 394, 205, 72]}, "b": {"300 K": [451, 258, 98, 34], "600 K": [548, 351, 170, 69], "900 K": [612, 415, 228, 103]}, "c": {"300 K": [447, 254, 93, 15], "600 K": [538, 341, 158, 41], "900 K": [592, 395, 206, 72]}}, "conductivity_over_relaxation_time_1e18_per_ohm_m_s": {"300 K": [0.057, 0.57, 5.4, 43], "600 K": [0.054, 0.54, 5.2, 42], "900 K": [0.051, 0.51, 4.9, 38]}, "conductivity_over_relaxation_time_by_axis_1e18_per_ohm_m_s": {"a": {"300 K": [0.02, 0.2, 1.8, 11], "600 K": [0.018, 0.18, 1.7, 10], "900 K": [0.016, 0.16, 1.5, 9.2]}, "b": {"300 K": [0.13, 1.3, 13, 110], "600 K": [0.12, 1.2, 12, 100], "900 K": [0.12, 1.2, 12, 96]}, "c": {"300 K": [0.021, 0.21, 2.0, 12], "600 K": [0.02, 0.19, 1.8, 11], "900 K": [0.017, 0.17, 1.6, 10]}}, "undoped_seebeck_coefficient_microvolt_per_K": {"900 K": 131}, "undoped_seebeck_coefficient_with_scattering_by_density_of_states_microvolt_per_K": {"900 K": 371}, "undoped_seebeck_coefficient_by_axis_microvolt_per_K": {"a": {"900 K": -406}, "b": {"900 K": 294}, "c": {"900 K": null}}, "undoped_conductivity_over_relaxation_time_1e18_per_ohm_m_s": {"900 K": 0.00011}, "undoped_conductivity_over_relaxation_time_by_axis_1e18_per_ohm_m_s": {"a": {"900 K": 5.6e-05}, "b": {"900 K": 0.00022}, "c": {"900 K": 4.1e-05}}, "undoped_carriers_of_each_sign_per_cm3": {"900 K": 1200000000000000.0}, "fermi_level_below_the_valence_band_top_eV": {"300 K": [-0.07, 0.0, 0.1, 0.41], "600 K": [-0.2, -0.07, 0.08, 0.39], "900 K": [-0.35, -0.17, 0.03, 0.35]}, "conductivity_mass_in_electron_masses": {"300 K": [0.49, 0.5, 0.52, 0.65], "600 K": [0.52, 0.52, 0.54, 0.67], "900 K": [0.56, 0.56, 0.57, 0.73]}, "seebeck_mass_in_electron_masses": {"300 K": [0.72, 0.72, 0.74, 1.0], "600 K": [0.75, 0.75, 0.77, 1.1], "900 K": [0.81, 0.81, 0.84, 1.2]}, "highest_power_factor_over_relaxation_time_1e10_W_per_m_K2_s": {"300 K": 5.2, "600 K": 17, "900 K": 37}, "doping_at_that_power_factor_per_cm3": {"300 K": 6e+19, "600 K": 1e+21, "900 K": 1e+21}, "seebeck_coefficient_at_that_power_factor_microvolt_per_K": {"300 K": 130, "600 K": 64, "900 K": 98}, "with_a_coefficient_of_at_least_100_microvolt_per_K": {"highest_power_factor_over_relaxation_time_1e10_W_per_m_K2_s": {"600 K": 16, "900 K": 36}, "doping_at_that_power_factor_per_cm3": {"600 K": 2e+20, "900 K": 9e+20}, "seebeck_coefficient_at_that_power_factor_microvolt_per_K": {"600 K": 113, "900 K": 100}}, "gap_of_these_bands_eV": 1.79}, "ground_state": {"method": "r²SCAN", "program": "dft", "energy_above_hull_meV_per_atom": 41, "magnetic_order": "none"}, "notes_on_the_results": {"notes": ["The bands have a gap of 1.79 eV, against a gap of 1.79 eV without spin–orbit coupling.", "Within 0.3 eV of their top, the valence bands have maxima at Γ (one valley).", "The sums count the calculated bands' states within 1.2 eV of the band edges, with BoltzTraP2's limit on the Fermi function's argument (fd._FD_XMAX) set to 60. For the second set, our script finds the mean squared velocity at each energy in bins of 0.005 meV, on up to eight randomly shifted k-meshes.", "BoltzTraP2 interpolated the bands from 229 k-points that symmetry leaves distinct, and misses further points near the edges by about 2 meV. As a check, the sums were repeated with those further points in the interpolation, with other random shifts. That changes the given tables of Seebeck coefficients and conductivities by 5% or less, with a coefficient's size taken as at least 86 μV/K and at most 500. Any that it changes by over 10%, or doesn't give, is null, as is an axis's coefficient wherever its conductivity is. So is any mass or power factor that rests on one, or itself changes by over 10%, or whose best doping isn't settled.", "The undoped values hang on the gap, and the coefficient above all on the assumption that electrons and holes have the same relaxation time. At 900 K they hold only for a perfect crystal, since a real one's defects can outnumber so few carriers. At 300 and 600 K so few carriers cross the gap that they aren't given.", "The highest power factor is sought among the dopings of 10¹⁷ to 10²¹ per cm³ that give the coefficient the carriers' own sign, and leave the Fermi level within 0.5 eV of the gap. At 600 and 900 K it is still rising at one of those limits. At 600 and 900 K its coefficient is under 100 μV/K in size, so the carriers' own conduction of heat would leave a poor thermoelectric.", "The remaining notes are on the crystal's structure and ground state.", "The crystal lies 41 meV per atom above another structure of this formula, one from the Materials Project in space group I4_1/amd."]}, "run_times": {"this_property": ["r²SCAN+SOC single point with band energies, 3 runs (16 atoms, 54 k-points): from 16 s (bands at 45 k-points) to 38 s (bands at 121 k-points) on 16 vCPUs (AMD EPYC), summing to 81 s.", "BoltzTraP2, band interpolation and Boltzmann transport, 2 runs (16 atoms, 11 bands): 12 s (229 irreducible k-points) and 16 s (253 irreducible k-points) on 4 vCPUs (Intel Xeon).", "BoltzTraP2, band interpolation and search for valleys (16 atoms, 11 bands, 229 irreducible k-points): 2 s on 4 vCPUs (AMD EPYC).", "Together these used 24 vCPU-minutes."]}}